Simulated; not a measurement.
{"series": "AlCl3I* → AlCl2I* + Cl*, on the clean faces of conductors", "what_changes": "the face", "about": "These values are gathered from the members' own records, and the series may have further members that aren't given here. A pair of members is compared in the methods that have both. The methods disagree on it if two put it in opposite orders, each by more than any stated margin, and it's otherwise too close to tell if one is within that margin. Signs are counted likewise. A percentage is null where the mean size is within the margin. Agreement between methods doesn't show that they're right.", "quantities": [{"quantity": "the reaction's energy, in eV", "methods_and_checks": ["Plane-wave PAW DFT. rev-vdW-DF2 made the structures and vibrations, from starts that learned potentials proposed, and r²SCAN+rVV10, optB88-vdW and RPBE are single points on those structures. optB88-vdW is close kin to rev-vdW-DF2, so their agreement shows little, and RPBE has no dispersion, so it binds large fragments too weakly. A star marks what is adsorbed. Each fragment is alone in its cell on a clean face, where a film that grows is crowded and rough. Energies are electronic, with no zero-point energy unless they say so. Against 9 binding energies of H, O and small molecules on Ru, Rh and Ir, derived from measurements, the mean absolute error was 0.33 eV (29% of the mean size) in rev-vdW-DF2, 0.49 (43%) in r²SCAN+rVV10, 0.33 (29%) in optB88-vdW and 0.29 (25%) in RPBE. In rev-vdW-DF2, all of them were too strong. RPBE's error is mostly that of NH₃ and two alkanes, which it binds too weakly or not at all. In rev-vdW-DF2, 7 differences between them of over 0.2 eV (0.61 on average) were 25% off, and 100% had the right sign. So rev-vdW-DF2 missed our pass mark (0.2 eV and 25%, with differences under 50% off and 85% right in sign). Trends between faces are barely tested. No measured case had a halogen, a precursor or a large ligand, or was on Mo or a compound. In all 26 whole reactions that were checked against tabulated enthalpies (of metal halides, carbonyls and RuO₄), all four methods put the way from the gaseous precursor to the film too far uphill, by a mean 1.6 to 1.9 eV a molecule (47% to 57% of the mean size). Their spread doesn't show this error, and how it's shared among the steps is unknown."], "members": [{"member": "Al₃Sc(111)", "rev-vdW-DF2": -0.77, "r²SCAN+rVV10": -0.78, "optB88-vdW": -0.7, "RPBE": -0.59}, {"member": "Al₃Ta(110)", "rev-vdW-DF2": -0.21, "r²SCAN+rVV10": -0.23, "optB88-vdW": -0.24, "RPBE": -0.36}, {"member": "Al₃Ti(110)", "rev-vdW-DF2": -0.72, "r²SCAN+rVV10": -0.76, "optB88-vdW": -0.59, "RPBE": -0.53}, {"member": "D0₂₃-ZrAl₃(110)", "rev-vdW-DF2": -1.05, "r²SCAN+rVV10": -1.08, "optB88-vdW": -0.88, "RPBE": -0.84}, {"member": "γ-TiAl(110)", "rev-vdW-DF2": -0.52, "r²SCAN+rVV10": -0.54, "optB88-vdW": -0.39, "RPBE": -0.33}, {"member": "η₂-CuAl(001)", "rev-vdW-DF2": -0.2, "r²SCAN+rVV10": -0.21, "optB88-vdW": -0.24, "RPBE": -0.45}, {"member": "θ-CuAl₂(001)", "rev-vdW-DF2": -0.13, "r²SCAN+rVV10": -0.03, "optB88-vdW": -0.19, "RPBE": -0.33}, {"member": "θ-CuAl₂(101)", "rev-vdW-DF2": -0.52, "r²SCAN+rVV10": -0.74, "optB88-vdW": -0.49, "RPBE": -0.72}], "agreement": {"margin": 0.05, "all methods but RPBE": {"on_each_member's_sign": {"agree": 7, "disagree": 0, "too_close_to_tell": 1}, "on_each_pair's_order": {"agree": 21, "disagree": 0, "too_close_to_tell": 7}}, "all methods": {"on_each_member's_sign": {"agree": 7, "disagree": 0, "too_close_to_tell": 1}, "on_each_pair's_order": {"agree": 18, "disagree": 3, "too_close_to_tell": 7}}, "r²SCAN+rVV10 against rev-vdW-DF2": {"on_each_member's_sign": {"agree": 7, "disagree": 0, "too_close_to_tell": 1}, "on_each_pair's_order": {"agree": 23, "disagree": 0, "too_close_to_tell": 5}, "mean_difference": -0.0313, "mean_absolute_difference_as_percent_of_the_mean_size": 10.9, "mean_absolute_difference_in_changes_between_members_as_percent_of_their_mean_size": 22.6}, "optB88-vdW against rev-vdW-DF2": {"on_each_member's_sign": {"agree": 8, "disagree": 0}, "on_each_pair's_order": {"agree": 23, "disagree": 0, "too_close_to_tell": 5}, "mean_difference": 0.05, "mean_absolute_difference_as_percent_of_the_mean_size": 16.0, "mean_absolute_difference_in_changes_between_members_as_percent_of_their_mean_size": 27.5}, "RPBE against rev-vdW-DF2": {"on_each_member's_sign": {"agree": 8, "disagree": 0}, "on_each_pair's_order": {"agree": 19, "disagree": 3, "too_close_to_tell": 6}, "mean_difference": -0.00375, "mean_absolute_difference_as_percent_of_the_mean_size": 38.1, "mean_absolute_difference_in_changes_between_members_as_percent_of_their_mean_size": 61.6}}}, {"quantity": "the barrier, as the rise from the reactants to the highest of them, the top and the products, in eV", "methods_and_checks": ["Plane-wave PAW DFT. rev-vdW-DF2 made the structures and vibrations, from starts that learned potentials proposed, and r²SCAN+rVV10, optB88-vdW and RPBE are single points on those structures. optB88-vdW is close kin to rev-vdW-DF2, so their agreement shows little, and RPBE has no dispersion, so it binds large fragments too weakly. A star marks what is adsorbed. Each fragment is alone in its cell on a clean face, where a film that grows is crowded and rough. Energies are electronic, with no zero-point energy unless they say so. Against 15 barriers of small molecules on Ru, Rh, Ir and NiAl, derived from measurements (three are those of functionals that match molecular beams, one of them RPBE), the mean absolute error was 0.41 eV (46% of the mean size) in rev-vdW-DF2, 0.50 (55%) in r²SCAN+rVV10, 0.35 (39%) in optB88-vdW and 0.16 (18%) in RPBE. On average rev-vdW-DF2 put the 7 from the gas 0.56 eV (77%) too low, the 5 splittings on the surface 0.29 eV (31%) too low and the 3 recombinations 0.28 eV (22%) too high. In rev-vdW-DF2, 29 differences between them of over 0.2 eV (0.87 on average) were 58% off, and 86% had the right sign. So rev-vdW-DF2 missed our pass mark (0.2 eV and 25%, with differences under 50% off and 85% right in sign). RPBE met it. Trends between faces are barely tested. No measured case had a halogen, a precursor or a large ligand, or was on Mo or a silicide. In all 26 whole reactions that were checked against tabulated enthalpies (of metal halides, carbonyls and RuO₄), all four methods put the way from the gaseous precursor to the film too far uphill, by a mean 1.6 to 1.9 eV a molecule (47% to 57% of the mean size). Their spread doesn't show this error, and how it's shared among the steps is unknown."]}]}